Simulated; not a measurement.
{"material": "amorphous SiO₂/largely crystalline HfO₂ with an oxide layer of 75% Ga and 25% Te", "family": "dipole layers between amorphous silica and largely crystalline hafnia", "design": {"dopant": "Te", "codopant": "Ga", "share": 75}, "added_cations_1e14_per_cm2": {"Ga": 5.44, "Te": 1.81}, "method": "Learned potentials made this structure. NEP89 quenched the two films, and PET-MAD relaxed them, and then, with every mass set to 25 u, melted the middle of the stack at 5000 K, held it at 3200 K for 4.5 ps, cooled it to 1400 K in 9 ps and then to 100 K, and relaxed it. r²SCAN at 500 eV (PAW, Γ point, dipole correction) then relaxed it for up to 12 steps, towards 0.12 eV/Å. Atoms tagged 0 stayed where the potentials put them, and those tagged 2 moved as one body. The undoped stacks' and crystalline oxides' values were calculated beforehand in the DFT code, with the same PAW files. A threshold shift is the vacuum step of a blank, which is the same stack with a layer of HfO₂, less this stack's.", "check_against_measurements": "This method missed its check: for six elements, differences between mean shifts were 0.32 V off, where 0.25 was allowed and predicting no change gives 0.44. That supports a large change's direction, and not its size. The other quantities are unchecked. No measured shift was compared for Ga. No measured shift was compared for Te.", "limits": "There is no silicon channel, gate metal or fixed charge, and the layer was put at the interface by hand. The potentials have no explicit long-range electrostatics. PET-MAD's energies favour large dipoles more than r²SCAN's do, so it probably exaggerates differences between layers. The slab's free faces can set its gap. The melt's height is fixed by an assumed volume for each oxide, which the added thickness mostly repeats.", "note": "This is one small glass. Its step scatters from glass to glass by 0.6 to 1.2 V, depending on the layer, so only the mean of many is a prediction. A state's shares are as the DFT code divides it among the atoms, and another division would give other shares.", "zero_of_the_shifts": "The blank only adds HfO₂ to HfO₂, which should shift nothing, yet its vacuum step lies 0.26 ± 0.05 V from that of the stack with no layer, for an unknown cause. So the zero of these shifts is unsure by about that much, and those from the blank were mostly more negative than the measured ones. This layer's mean shift is negative from the blank and positive from the stack with no layer, so the calculation doesn't show which way it moves a threshold.", "threshold_shift_of_all_cells_V": {"mean": -0.071, "standard_error": 0.067, "cells": 128, "mean_from_the_stack_with_no_layer": 0.193}, "r2SCAN": {"vacuum_step_hafnia_less_silica_eV": -0.963, "slab_gap_eV": 4.006, "highest_filled_state_shares": {"O": 0.94, "Si": 0.0, "Hf": 0.03, "Ga": 0.02, "Te": 0.0}, "lowest_empty_state_shares": {"O": 0.47, "Si": 0.01, "Hf": 0.08, "Ga": 0.07, "Te": 0.38}, "threshold_shift_V": -0.013, "largest_force_left_eV_per_angstrom": 0.117, "dopants": {"Ga": {"effective_coordination_number": 4.2, "oxygen_bond_angstrom": 1.87, "share_of_its_oxygens_on_Si": 0.05, "share_of_its_oxygens_on_Hf": 0.76}, "Te": {"effective_coordination_number": 2.99, "oxygen_bond_angstrom": 1.871, "share_of_its_oxygens_on_Si": 0.0, "share_of_its_oxygens_on_Hf": 0.5}}, "Si_O_Si_bridges": 47, "oxygens_on_one_Si": 2, "O_O_bonds": 0}, "structure_from_the_learned_potentials": {"cell_angstrom": [10.5, 10.5, 29.0], "elements": "O O O O O O Si O Si Si Si O O O O O Si Si Si O O O O O O Si Si Si O O O Si O O O O Si O O O O Si O O O O Si Si O O Si Si O O Si O O O O O Si Si Si Si O O O Si O O O Si O O Hf O O Hf O Hf O O O Hf O Hf O O O O Hf O Hf Hf Hf Hf O O O O O O Hf O O O Hf O Hf O O O O Hf O O Hf Hf O O O Hf O O Hf O Hf O O O Hf Hf O O O Hf Hf O O O O Hf O O O O Ga O O Te O O Te O O Ga Ga O O Ga O O Ga Ga O", "tags": "101110011011010001010010011000100001011110010000100011110011111001010101211122122221221112212111211211222111121122221212211221122111221221112221111111111111111111111", "positions_angstrom": [[7.812, 2.609, 9.799], [5.072, 6.774, 6.424], [6.33, 5.142, 8.871], [8.332, 4.272, 11.788], [1.01, 8.414, 11.947], [7.881, 7.636, 6.087], [1.552, 8.604, 6.429], [5.134, 6.71, 10.143], [4.758, 5.271, 9.392], [4.148, 9.952, 6.262], [8.044, 0.05, 11.549], [2.566, 6.428, 11.862], [2.979, 3.093, 6.331], [3.536, 2.457, 12.257], [3.766, 5.393, 8.154], [9.77, 1.144, 8.518], [4.413, 2.364, 6.563], [5.505, 9.324, 13.001], [8.202, 1.289, 8.922], [4.118, 4.16, 10.35], [1.189, 4.68, 7.913], [5.832, 3.13, 6.255], [1.748, 0.446, 12.06], [2.469, 7.542, 7.294], [9.342, 5.638, 5.366], [1.114, 6.907, 11.355], [3.33, 0.883, 11.837], [9.357, 4.074, 5.812], [6.7, 7.83, 8.278], [0.802, 9.751, 7.293], [1.117, 6.674, 9.748], [0.252, 5.694, 8.774], [4.373, 0.968, 5.714], [9.897, 6.681, 7.773], [2.63, 5.498, 5.831], [7.913, 6.62, 10.47], [3.447, 0.871, 8.716], [7.953, 1.56, 12.15], [0.657, 9.887, 9.879], [6.003, 3.15, 11.797], [10.032, 6.413, 14.419], [7.42, 2.819, 6.534], [1.883, 1.278, 8.532], [4.495, 5.065, 12.79], [0.444, 3.66, 5.724], [4.423, 2.023, 8.151], [1.805, 4.212, 6.456], [0.62, 0.262, 8.532], [6.873, 9.58, 12.102], [3.784, 10.035, 7.854], [9.432, 7.019, 6.233], [6.34, 7.835, 6.701], [4.312, 10.416, 12.691], [9.73, 4.838, 9.672], [6.649, 6.678, 9.444], [10.199, 6.199, 11.819], [8.34, 2.939, 5.126], [7.462, 1.465, 7.468], [6.033, 9.58, 14.501], [3.733, 0.651, 10.286], [4.505, 3.722, 11.866], [9.011, 5.484, 10.966], [3.86, 6.593, 12.857], [3.541, 6.37, 6.879], [8.438, 3.956, 7.21], [7.856, 0.046, 9.916], [2.795, 9.296, 5.556], [7.529, 2.919, 11.37], [5.598, 9.187, 6.136], [9.576, 10.126, 11.956], [0.24, 7.899, 5.69], [0.622, 9.902, 11.482], [7.79, 3.075, 21.855], [1.966, 2.14, 15.413], [1.987, 6.671, 19.823], [8.349, 6.927, 17.792], [7.789, 10.076, 21.856], [3.951, 1.321, 22.353], [9.245, 10.028, 18.284], [1.286, 6.57, 23.448], [7.833, 1.323, 23.813], [10.318, 6.572, 22.054], [10.317, 3.072, 22.056], [2.257, 3.084, 19.796], [2.58, 4.821, 23.824], [1.286, 3.07, 23.448], [0.822, 3.149, 18.178], [4.871, 5.4, 16.463], [3.923, 10.161, 18.561], [7.833, 4.823, 23.811], [6.54, 3.07, 23.442], [1.468, 0.333, 17.564], [9.203, 4.821, 22.34], [7.361, 2.939, 19.813], [7.586, 6.584, 19.736], [6.838, 6.066, 16.448], [0.14, 1.321, 23.869], [6.436, 4.761, 19.906], [0.284, 6.448, 18.723], [5.394, 1.32, 23.874], [7.34, 7.11, 14.85], [5.76, 2.827, 18.411], [1.286, 10.07, 23.449], [0.139, 4.822, 23.87], [2.54, 6.574, 21.867], [8.722, 3.048, 18.371], [4.874, 8.312, 18.715], [6.413, 8.379, 20.004], [10.099, 1.384, 18.334], [10.316, 10.07, 22.057], [3.546, 8.292, 20.271], [3.676, 1.495, 20.215], [5.064, 10.071, 22.061], [6.54, 6.57, 23.442], [2.581, 1.324, 23.825], [5.393, 8.32, 23.874], [3.258, 6.685, 16.232], [9.203, 1.321, 22.341], [1.103, 1.303, 19.89], [2.538, 3.075, 21.865], [7.791, 6.575, 21.855], [7.734, 9.974, 19.683], [6.302, 9.915, 17.832], [2.581, 8.323, 23.822], [3.952, 8.32, 22.351], [5.988, 6.534, 18.341], [10.083, 8.167, 17.926], [5.393, 4.82, 23.873], [7.832, 8.322, 23.81], [8.916, 4.925, 20.161], [2.31, 10.198, 19.755], [4.84, 4.701, 18.565], [0.139, 8.32, 23.87], [5.064, 3.071, 22.061], [3.378, 6.544, 18.374], [6.54, 10.07, 23.443], [9.204, 8.321, 22.34], [1.185, 4.753, 20.134], [6.45, 1.053, 20.017], [4.087, 0.628, 16.117], [5.065, 6.57, 22.059], [3.951, 4.82, 22.352], [2.538, 10.077, 21.866], [3.723, 4.705, 20.237], [9.454, 8.711, 15.968], [7.363, 4.277, 16.045], [0.437, 5.967, 15.924], [3.291, 6.931, 14.309], [8.95, 8.227, 20.131], [8.96, 7.96, 14.346], [9.662, 1.766, 16.377], [4.924, 7.836, 12.619], [2.237, 0.335, 15.816], [1.283, 7.506, 16.583], [1.166, 8.615, 19.328], [8.824, 3.339, 16.461], [10.206, 4.676, 18.816], [9.9, 4.824, 16.866], [4.546, 8.232, 16.627], [5.429, 9.82, 16.175], [3.309, 3.368, 18.021], [2.018, 4.999, 15.893], [5.01, 1.168, 18.868], [2.003, 3.398, 16.725], [8.921, 1.284, 20.168]]}, "structure_after_r2SCAN": {"cell_angstrom": [10.5, 10.5, 29.0], "elements": "O O O O O O Si O Si Si Si O O O O O Si Si Si O O O O O O Si Si Si O O O Si O O O O Si O O O O Si O O O O Si Si O O Si Si O O Si O O O O O Si Si Si Si O O O Si O O O Si O O Hf O O Hf O Hf O O O Hf O Hf O O O O Hf O Hf Hf Hf Hf O O O O O O Hf O O O Hf O Hf O O O O Hf O O Hf Hf O O O Hf O O Hf O Hf O O O Hf Hf O O O Hf Hf O O O O Hf O O O O Ga O O Te O O Te O O Ga Ga O O Ga O O Ga Ga O", "tags": "101110011011010001010010011000100001011110010000100011110011111001010101211122122221221112212111211211222111121122221212211221122111221221112221111111111111111111111", "positions_angstrom": [[7.823, 2.604, 9.798], [5.072, 6.774, 6.424], [6.323, 5.133, 8.856], [8.311, 4.242, 11.785], [1.023, 8.38, 11.93], [7.881, 7.636, 6.087], [1.552, 8.604, 6.429], [5.136, 6.71, 10.13], [4.755, 5.265, 9.397], [4.148, 9.952, 6.262], [7.988, -0.012, 11.575], [2.502, 6.317, 11.891], [2.979, 3.093, 6.331], [3.514, 2.394, 12.238], [3.766, 5.393, 8.154], [9.77, 1.144, 8.518], [4.413, 2.364, 6.563], [5.4, 9.21, 13.06], [8.202, 1.289, 8.922], [4.115, 4.143, 10.339], [1.189, 4.68, 7.913], [5.832, 3.13, 6.255], [1.706, 0.405, 12.052], [2.469, 7.542, 7.294], [9.342, 5.638, 5.366], [1.089, 6.867, 11.37], [3.294, 0.817, 11.842], [9.357, 4.074, 5.812], [6.7, 7.83, 8.278], [0.802, 9.751, 7.293], [1.1, 6.668, 9.757], [0.252, 5.694, 8.774], [4.373, 0.968, 5.714], [9.897, 6.681, 7.773], [2.63, 5.498, 5.831], [7.91, 6.592, 10.459], [3.447, 0.871, 8.716], [7.943, 1.516, 12.148], [0.625, 9.878, 9.873], [5.985, 3.085, 11.756], [9.531, 5.706, 14.529], [7.42, 2.819, 6.534], [1.883, 1.278, 8.532], [4.476, 4.968, 12.791], [0.444, 3.66, 5.724], [4.423, 2.023, 8.151], [1.805, 4.212, 6.456], [0.62, 0.262, 8.532], [6.796, 9.549, 12.19], [3.784, 10.035, 7.854], [9.432, 7.019, 6.233], [6.34, 7.835, 6.701], [4.261, 10.343, 12.708], [9.739, 4.828, 9.674], [6.645, 6.663, 9.436], [10.172, 6.171, 11.847], [8.34, 2.939, 5.126], [7.462, 1.465, 7.468], [5.844, 9.272, 14.606], [3.716, 0.617, 10.284], [4.486, 3.649, 11.845], [9.0, 5.452, 10.967], [3.759, 6.447, 12.935], [3.541, 6.37, 6.879], [8.438, 3.956, 7.21], [7.821, 0.046, 9.928], [2.795, 9.296, 5.556], [7.521, 2.878, 11.371], [5.598, 9.187, 6.136], [9.521, 10.024, 11.95], [0.24, 7.899, 5.69], [0.579, 9.858, 11.478], [7.398, 2.289, 21.955], [1.588, 1.388, 15.549], [1.672, 5.847, 19.905], [8.022, 6.111, 17.886], [7.397, 9.29, 21.956], [3.559, 0.536, 22.452], [8.889, 9.24, 18.429], [0.894, 5.784, 23.547], [7.441, 0.538, 23.912], [9.926, 5.786, 22.154], [9.925, 2.286, 22.156], [1.867, 2.306, 19.892], [2.188, 4.035, 23.924], [0.894, 2.284, 23.548], [0.453, 2.348, 18.282], [4.517, 4.665, 16.524], [3.567, 9.381, 18.691], [7.441, 4.037, 23.91], [6.148, 2.284, 23.542], [1.089, -0.472, 17.663], [8.811, 4.036, 22.44], [6.975, 2.155, 19.906], [7.221, 5.791, 19.837], [6.475, 5.369, 16.54], [-0.252, 0.535, 23.968], [6.054, 3.975, 19.99], [-0.004, 5.634, 18.752], [5.002, 0.534, 23.973], [6.941, 6.586, 15.037], [5.362, 2.056, 18.504], [0.894, 9.284, 23.548], [-0.253, 4.036, 23.97], [2.148, 5.788, 21.966], [8.342, 2.312, 18.461], [4.525, 7.537, 18.804], [6.041, 7.592, 20.113], [9.706, 0.605, 18.433], [9.924, 9.285, 22.157], [3.182, 7.485, 20.36], [3.289, 0.737, 20.309], [4.672, 9.285, 22.16], [6.148, 5.784, 23.541], [2.189, 0.538, 23.925], [5.001, 7.534, 23.973], [2.933, 5.959, 16.259], [8.811, 0.535, 22.44], [0.725, 0.511, 19.99], [2.146, 2.29, 21.965], [7.399, 5.789, 21.955], [7.341, 9.19, 19.778], [5.968, 9.113, 17.942], [2.189, 7.537, 23.922], [3.561, 7.535, 22.451], [5.638, 5.76, 18.436], [9.74, 7.385, 18.06], [5.001, 4.035, 23.973], [7.44, 7.536, 23.91], [8.554, 4.161, 20.251], [1.924, 9.405, 19.859], [4.463, 3.948, 18.635], [-0.253, 7.534, 23.97], [4.672, 2.285, 22.16], [3.03, 5.807, 18.4], [6.148, 9.284, 23.542], [8.812, 7.535, 22.44], [0.793, 3.959, 20.248], [6.058, 0.273, 20.112], [3.669, -0.189, 16.227], [4.673, 5.784, 22.159], [3.559, 4.035, 22.452], [2.146, 9.291, 21.966], [3.323, 3.995, 20.311], [9.136, 8.002, 16.117], [7.071, 3.614, 16.123], [0.084, 5.236, 15.949], [3.124, 6.564, 14.394], [8.581, 7.423, 20.22], [8.59, 7.331, 14.498], [9.241, 0.965, 16.487], [4.761, 7.734, 12.694], [1.831, -0.417, 15.916], [0.951, 6.755, 16.612], [0.81, 7.807, 19.442], [8.467, 2.577, 16.549], [9.839, 3.898, 18.893], [9.675, 3.975, 16.89], [4.282, 7.48, 16.701], [5.111, 9.095, 16.26], [2.898, 2.677, 18.099], [1.697, 4.283, 15.865], [4.613, 0.411, 18.976], [1.584, 2.713, 16.798], [8.526, 0.532, 20.253]]}, "run_times": ["melt and quench of 2 cells with the learned potential PET-MAD, 64 runs (165 atoms): 2,039 to 6,008 s each on 4 vCPUs (AMD EPYC, Intel Xeon).", "r²SCAN relaxation, 128 runs (165 atoms): 120 to 684 s each on 16 vCPUs (AMD EPYC, Intel Xeon).", "HSE06 single point, 4 runs (165 atoms): 611 to 783 s each on 16 vCPUs (AMD EPYC)."]}